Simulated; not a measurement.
{"formula": "Be2Sn2As3P", "space_group": "C2", "property": "vacancy", "of": {"defect": "Be vacancy", "charge": 0}, "method": {"name": "r²SCAN supercell, relaxed in a fixed cell", "program": "dft", "known_error": "In 25 pure metals the vacancy's energy was 0.3 eV from the measured one on average and up to 1.1 eV off, and five vacancies other than O's in compounds with a gap were 0.2 to 1.1 eV too low; no alloy or metallic compound was checked, and of magnetic compounds only two oxides, whose O vacancies were 0.3 and 0.9 eV too high."}, "notes": ["It is in a supercell of 64 atoms that repeats every 11.1 Å.", "In the compound the chemical potential of Be is at most its element's, and wherever it is lower, the vacancy costs less by as much.", "This functional tends to spread holes that may really be localised, with a distortion and a deep level, and no starting structure was made to localise a single one.", "Only the neutral defect was calculated, though in a crystal with a gap a charged one may cost less.", "The values leave out spin–orbit coupling."], "caution": "Some of these results are doubtful; see the notes after them.", "structure": {"cell": {"a": 12.473, "b": 5.562, "c": 5.561, "beta": 116.28}, "sites": [["Be", "4c", 0.1214, 0, 0.3804], ["Sn", "4c", 0.1241, 0.4876, 0.87], ["As", "2a", 0, 0.7955, 0], ["As", "4c", 0.2499, 0.7439, 0.6952], ["P", "2b", 0, 0.1954, 0.5]], "relaxed_in": "r²SCAN", "starting_structure": "a calculated one from the Open Quantum Materials Database"}, "values": {"formation_energy_with_its_atom_put_in_its_element_eV": 2.82, "the_same_with_no_atom_moved_eV": 2.96, "element_as": "hcp Be (space group P6_3/mmc)", "change_of_net_moment_muB": null}, "ground_state": {"method": "r²SCAN", "program": "dft", "energy_above_hull_meV_per_atom": 3, "magnetic_order": "none"}, "notes_on_the_results": {"notes": ["Relaxing moves the nearest atoms: 1 P by 0.01 Å inwards; 3 As by 0.10 Å inwards on average.", "It has a moment of 0.26 μB. This cell's electrons don't divide between the spins in whole numbers, as a lone defect's would, so its moment is unsure. The crystal's gap in r²SCAN is 0.99 eV, and the vacancy leaves 2.0 holes in the valence band or near it. Electrons or holes crowd the band of so small a cell, and an estimate of that, 0.11 eV, has been taken off the energy. Even so, the vacancy's energy can lie 0.5 eV from a lone one's.", "A learned potential (PET-OMat) gave DFT its first guess, and found no other low minimum by pushing the atoms around this vacancy. Four further starting structures for DFT had a new bond between two of the vacancy's anions. Those gave no clearly lower form. Also relaxed: the same site from a starting structure with bonded anions, 0.12 eV higher (its largest move is As's 1.14 Å and its shortest new contact is As–As at 2.59 Å); the same site from a starting structure with bonded anions, 0.23 eV higher (its largest move is As's 1.04 Å and its shortest new contact is As–As at 2.61 Å).", "The remaining notes are on the crystal's structure and ground state.", "At its size, the gap in r²SCAN is typically 20 to 40% too narrow, by our tests, and can be under half the real one."]}, "run_times": {"this_property": ["The learned potential PET-OMat, relaxations of a supercell with a vacancy (63 atoms, 1 defect position): 30 s on 16 vCPUs (AMD EPYC).", "r²SCAN relaxation in a fixed cell, 9 runs (6 k-points): from 32 s (63 atoms, 6 steps) to 98 s (63 atoms, spin-polarised, 4 steps) on 16 vCPUs, summing to 8.2 min.", "r²SCAN single point, 15 runs: from 17 s (8 atoms, 288 k-points) to 4.9 min (63 atoms, 36 k-points, spin-polarised) on 16 vCPUs, summing to 19 min.", "r²SCAN single point (8 atoms, 48 k-points): 11 s on 4 vCPUs (Intel Xeon).", "Together these used 7.3 vCPU-hours.", "Its runs, timed or not, include those on the perfect crystal, but not any shared ones behind its element's energy."]}}